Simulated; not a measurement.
{"formula": "Fr5Rb3H8", "space_group": "R-3m", "property": "electric field gradients and quadrupole couplings", "method": {"name": "r²SCAN+rVV10", "program": "dft", "known_error": "In our tests on 74 crystals, 83 quadrupole couplings of various elements lay typically 10% from the measured ones, and within 25% four times in five, though small ones can be far off."}, "notes": ["The gradients are for atoms at rest. Vzz is the tensor's principal value of largest size. A coupling is the size of eQVzz/h, for the isotope's tabulated quadrupole moment Q (Stone, IAEA, INDC(NDS)-0833, 2021). A site's number counts its element's sites in the structure's order.", "We haven't compared a gradient at Fr1, Fr2 and Fr3 with measurement, so the known error doesn't cover it.", "Our tests had no ²H.", "The values leave out spin–orbit coupling.", "The remaining notes are on the crystal's structure and ground state.", "Nearly all the compounds of Fr from which the hull is built are copies of like elements' compounds, so a missing competing phase is likelier than usual.", "The gap in r²SCAN+rVV10 is typically 20 to 30% too narrow, by our tests."], "caution": "Some of these results are doubtful; see the notes after them.", "values": {"sites": {"Fr1": {"Vzz_1e21_V_per_m2": 11.8, "asymmetry": 0.0}, "Fr2": {"Vzz_1e21_V_per_m2": -13.6, "asymmetry": 0.0}, "Fr3": {"Vzz_1e21_V_per_m2": -8.97, "asymmetry": 0.85}, "Rb": {"Vzz_1e21_V_per_m2": -1.71, "asymmetry": 0.88, "Vzz_axis": "at 43° to the line to its nearest atom, an H", "isotope": "87Rb", "quadrupole_coupling_size_MHz": 5.51, "highest_NQR_line_MHz": 3.09}, "H1": {"Vzz_1e21_V_per_m2": 0.0}, "H2": {"Vzz_1e21_V_per_m2": 0.012, "asymmetry": 0.02, "isotope": "2H", "quadrupole_coupling_size_MHz": 0.0008, "highest_NQR_line_MHz": 0.0006}}}, "structure": {"cell": {"a": 8.808, "c": 21.712}, "sites": [["Fr", "3a", 0, 0, 0], ["Fr", "3b", 0, 0, 0.5], ["Fr", "9d", 0.5, 0, 0.5], ["Rb", "9e", 0.5, 0, 0], ["H", "6c", 0, 0, 0.2569], ["H", "18h", 0.1618, 0.8382, 0.5881]], "relaxed_in": "r²SCAN+rVV10", "starting_structure": "a guess, made by putting other elements into another crystal's structure, with its cell estimated from like compounds, by learned potentials and a fit to DFT's volumes"}, "ground_state": {"method": "r²SCAN+rVV10", "program": "dft", "energy_above_hull_meV_per_atom": 10, "magnetic_order": "none"}, "notes_on_the_results": {"notes": ["At H1, Vzz is under 0.005 in size, and is counted as zero.", "Where the asymmetry is near 1, Vzz's sign and axis say little."]}, "run_times": {"this_property": ["r²SCAN+rVV10 single point with electric field gradients (16 atoms, 108 k-points): 12 s on 16 vCPUs (Intel Xeon)."]}}